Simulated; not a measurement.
{"material": "amorphous SiO₂/largely crystalline HfO₂ with an oxide layer of 50% Ga and 50% Sn", "family": "dipole layers between amorphous silica and largely crystalline hafnia", "design": {"dopant": "Sn", "codopant": "Ga", "share": 50}, "added_cations_1e14_per_cm2": {"Ga": 3.63, "Sn": 3.63}, "method": "Learned potentials made this structure. NEP89 quenched the two films, and PET-MAD relaxed them, and then, with every mass set to 25 u, melted the middle of the stack at 5000 K, held it at 3200 K for 4.5 ps, cooled it to 1400 K in 9 ps and then to 100 K, and relaxed it. r²SCAN at 500 eV (PAW, Γ point, dipole correction) then relaxed it for up to 12 steps, towards 0.12 eV/Å. Atoms tagged 0 stayed where the potentials put them, and those tagged 2 moved as one body. The undoped stacks' and crystalline oxides' values were calculated beforehand in the DFT code, with the same PAW files. A threshold shift is the vacuum step of a blank, which is the same stack with a layer of HfO₂, less this stack's.", "check_against_measurements": "This method missed its check: for six elements, differences between mean shifts were 0.32 V off, where 0.25 was allowed and predicting no change gives 0.44. That supports a large change's direction, and not its size. The other quantities are unchecked. No measured shift was compared for Ga. No measured shift was compared for Sn.", "limits": "There is no silicon channel, gate metal or fixed charge, and the layer was put at the interface by hand. The potentials have no explicit long-range electrostatics. PET-MAD's energies favour large dipoles more than r²SCAN's do, so it probably exaggerates differences between layers. The slab's free faces can set its gap. The melt's height is fixed by an assumed volume for each oxide, which the added thickness mostly repeats.", "note": "This is one small glass. Its step scatters from glass to glass by 0.6 to 1.2 V, depending on the layer, so only the mean of many is a prediction. A state's shares are as the DFT code divides it among the atoms, and another division would give other shares.", "zero_of_the_shifts": "The blank only adds HfO₂ to HfO₂, which should shift nothing, yet its vacuum step lies 0.26 ± 0.05 V from that of the stack with no layer, for an unknown cause. So the zero of these shifts is unsure by about that much, and those from the blank were mostly more negative than the measured ones.", "threshold_shift_of_all_cells_V": {"mean": 0.035, "standard_error": 0.071, "cells": 122, "mean_from_the_stack_with_no_layer": 0.296}, "r2SCAN": {"vacuum_step_hafnia_less_silica_eV": -0.007, "slab_gap_eV": 2.362, "highest_filled_state_shares": {"O": 0.96, "Si": 0.0, "Hf": 0.04, "Ga": 0.0, "Sn": 0.0}, "lowest_empty_state_shares": {"O": 0.56, "Si": 0.03, "Hf": 0.09, "Ga": 0.08, "Sn": 0.23}, "threshold_shift_V": -1.653, "largest_force_left_eV_per_angstrom": 0.071, "dopants": {"Ga": {"effective_coordination_number": 3.98, "oxygen_bond_angstrom": 1.862, "share_of_its_oxygens_on_Si": 0.2, "share_of_its_oxygens_on_Hf": 0.67}, "Sn": {"effective_coordination_number": 5.32, "oxygen_bond_angstrom": 2.054, "share_of_its_oxygens_on_Si": 0.28, "share_of_its_oxygens_on_Hf": 0.56}}, "Si_O_Si_bridges": 41, "oxygens_on_one_Si": 13, "O_O_bonds": 0}, "structure_from_the_learned_potentials": {"cell_angstrom": [10.5, 10.5, 29.0], "elements": "O O O O O O Si O O O O Si O Si O O O O O O Si Si O O O Si O O Si Si O O Si O O O Si Si O O O Si O Si O Si O O O O O Si Si Si O O Si Si O Si O Si O Si O O O Si O O O Si O Hf Hf O O Hf O Hf Hf O O Hf O O Hf O O O O O Hf Hf Hf O O O O O O Hf O Hf O O O Hf O Hf O Hf Hf Hf O O Hf O O O O O O Hf O O O O O O O O Hf O O O Hf Hf O O Hf Hf O O Ga Ga O Sn O O O O O O Ga O O O Sn Sn O O O Ga Sn O", "tags": "0111001010010010101010111001010000101100101101000110011100100100110111011222112211222222211111112221222212221112211111212111122211211221212221111111111111111111111111", "positions_angstrom": [[5.513, 0.102, 5.593], [9.754, 0.62, 9.995], [10.297, 6.811, 12.315], [6.282, 7.276, 10.486], [1.048, 9.253, 6.356], [4.401, 6.578, 8.481], [4.298, 3.862, 9.731], [0.268, 1.223, 5.552], [5.975, 9.345, 12.214], [9.171, 1.807, 7.538], [7.974, 6.078, 5.424], [5.042, 1.417, 18.028], [6.774, 4.021, 6.402], [9.333, 6.546, 8.165], [0.744, 8.688, 15.048], [2.059, 8.61, 8.67], [10.463, 8.629, 10.237], [5.366, 3.629, 8.483], [9.577, 6.311, 9.758], [2.837, 3.448, 9.043], [5.124, 7.678, 9.424], [8.251, 4.642, 6.202], [3.868, 5.302, 10.56], [8.063, 9.176, 10.658], [8.691, 2.045, 19.248], [6.03, 10.327, 8.607], [4.247, 4.987, 6.439], [6.096, 0.364, 10.134], [10.263, 1.562, 8.69], [2.41, 8.566, 10.207], [8.074, 7.434, 7.61], [4.642, 2.486, 6.184], [9.298, 1.867, 5.918], [9.106, 3.44, 5.48], [9.769, 9.647, 12.567], [2.879, 0.58, 6.092], [5.563, 0.328, 11.668], [2.514, 5.607, 11.395], [4.71, 0.629, 8.066], [7.489, 8.835, 5.497], [9.153, 3.603, 15.614], [4.408, 0.924, 6.476], [1.765, 7.03, 10.691], [2.404, 0.662, 11.895], [7.22, 0.104, 7.553], [7.177, 1.556, 14.014], [5.75, 8.758, 8.37], [9.016, 5.047, 7.591], [2.831, 7.26, 6.536], [1.916, 1.931, 11.034], [1.982, 9.792, 11.117], [1.318, 0.357, 6.472], [1.547, 7.996, 7.262], [1.595, 3.194, 10.086], [2.837, 0.897, 15.969], [1.384, 4.56, 10.927], [7.268, 7.373, 6.177], [4.265, 6.544, 6.859], [6.26, 1.496, 12.599], [5.257, 3.793, 6.871], [1.049, 0.831, 8.009], [7.025, 8.3, 11.524], [5.643, 7.14, 6.217], [7.098, 10.354, 5.941], [4.863, 3.107, 11.03], [3.991, 8.356, 10.375], [0.276, 7.023, 7.545], [9.548, 9.797, 10.951], [7.695, 7.468, 12.743], [0.22, 2.973, 9.294], [8.124, 0.929, 5.28], [0.011, 7.116, 10.79], [6.939, 0.203, 14.811], [0.452, 1.924, 23.29], [0.452, 7.179, 23.288], [5.704, 3.077, 23.711], [6.431, 2.916, 14.619], [4.107, 5.635, 19.514], [9.206, 8.329, 23.713], [9.203, 9.764, 22.184], [9.255, 2.282, 17.242], [9.17, 4.563, 20.196], [2.197, 8.326, 23.714], [7.452, 7.18, 23.293], [7.451, 0.675, 21.703], [3.951, 0.675, 21.701], [2.202, 4.513, 22.191], [5.702, 8.328, 23.72], [9.202, 5.886, 23.661], [2.225, 4.814, 19.918], [5.67, 4.538, 20.033], [3.703, 3.165, 14.071], [6.603, 6.784, 14.356], [1.283, 0.154, 15.182], [7.51, 3.717, 19.432], [7.475, 3.431, 17.394], [7.455, 3.401, 21.896], [3.952, 5.926, 21.706], [0.455, 5.918, 21.708], [6.139, 1.964, 19.12], [0.454, 3.392, 21.899], [3.951, 7.177, 23.292], [5.699, 0.637, 23.658], [2.201, 9.762, 22.183], [7.078, 5.451, 15.711], [0.452, 8.642, 21.89], [2.205, 5.884, 23.662], [5.704, 4.517, 22.187], [5.835, 9.804, 20.088], [0.327, 5.546, 19.375], [8.641, 1.843, 13.449], [5.702, 9.765, 22.189], [9.206, 4.515, 22.19], [7.514, 0.288, 19.301], [5.066, 7.355, 19.46], [7.676, 5.72, 18.428], [0.388, 8.856, 19.561], [3.726, 0.809, 18.687], [2.2, 3.074, 23.719], [9.154, 9.843, 20.063], [3.952, 3.4, 21.902], [7.468, 8.633, 18.204], [5.6, 5.428, 13.351], [4.029, 9.379, 19.189], [1.6, 7.195, 19.029], [9.201, 0.634, 23.657], [3.953, 8.648, 21.904], [0.451, 0.668, 21.705], [0.728, 3.681, 13.448], [9.52, 7.255, 19.825], [7.451, 5.927, 21.709], [1.956, 3.948, 16.098], [5.209, 3.528, 13.004], [9.202, 3.076, 23.716], [5.7, 5.886, 23.661], [0.611, 9.435, 17.655], [7.452, 1.931, 23.286], [7.5, 7.26, 19.61], [7.451, 8.648, 21.902], [2.201, 0.632, 23.655], [3.951, 1.927, 23.287], [9.004, 5.313, 16.627], [10.082, 4.066, 17.945], [5.734, 0.002, 17.496], [4.235, 7.001, 16.543], [5.995, 4.065, 16.459], [5.551, 7.918, 15.604], [9.739, 7.952, 13.865], [10.404, 6.483, 17.434], [4.764, 2.649, 16.916], [2.618, 5.825, 12.96], [2.238, 9.529, 20.087], [10.168, 6.112, 14.887], [2.554, 6.621, 15.703], [9.984, 2.73, 14.238], [10.406, 1.44, 15.68], [3.4, 8.389, 17.45], [4.71, 5.39, 17.372], [1.394, 7.746, 16.93], [7.16, 9.512, 16.382], [8.205, 8.088, 15.239], [4.011, 0.59, 11.928], [1.723, 0.632, 13.338], [3.172, 2.665, 15.772], [1.525, 5.124, 14.55], [8.312, 0.452, 17.322]]}, "structure_after_r2SCAN": {"cell_angstrom": [10.5, 10.5, 29.0], "elements": "O O O O O O Si O O O O Si O Si O O O O O O Si Si O O O Si O O Si Si O O Si O O O Si Si O O O Si O Si O Si O O O O O Si Si Si O O Si Si O Si O Si O Si O O O Si O O O Si O Hf Hf O O Hf O Hf Hf O O Hf O O Hf O O O O O Hf Hf Hf O O O O O O Hf O Hf O O O Hf O Hf O Hf Hf Hf O O Hf O O O O O O Hf O O O O O O O O Hf O O O Hf Hf O O Hf Hf O O Ga Ga O Sn O O O O O O Ga O O O Sn Sn O O O Ga Sn O", "tags": "0111001010010010101010111001010000101100101101000110011100100100110111011222112211222222211111112221222212221112211111212111122211211221212221111111111111111111111111", "positions_angstrom": [[5.513, 0.102, 5.593], [9.751, 0.625, 9.957], [10.399, 6.826, 12.251], [6.307, 7.248, 10.432], [1.048, 9.253, 6.356], [4.401, 6.578, 8.481], [4.301, 3.84, 9.716], [0.268, 1.223, 5.552], [6.061, 9.33, 12.156], [9.171, 1.807, 7.538], [7.974, 6.078, 5.424], [5.259, 1.581, 17.814], [6.774, 4.021, 6.402], [9.333, 6.546, 8.165], [0.977, 8.719, 14.836], [2.059, 8.61, 8.67], [10.5, 8.628, 10.171], [5.366, 3.629, 8.483], [9.578, 6.307, 9.749], [2.837, 3.448, 9.043], [5.129, 7.675, 9.416], [8.251, 4.642, 6.202], [3.918, 5.288, 10.526], [8.09, 9.168, 10.504], [8.914, 2.226, 19.02], [6.03, 10.327, 8.607], [4.247, 4.987, 6.439], [6.11, 0.373, 10.112], [10.263, 1.562, 8.69], [2.434, 8.584, 10.201], [8.074, 7.434, 7.61], [4.642, 2.486, 6.184], [9.298, 1.867, 5.918], [9.106, 3.44, 5.48], [9.771, 9.659, 12.467], [2.879, 0.58, 6.092], [5.615, 0.328, 11.655], [2.558, 5.626, 11.334], [4.71, 0.629, 8.066], [7.489, 8.835, 5.497], [9.328, 3.701, 15.377], [4.408, 0.924, 6.476], [1.806, 7.027, 10.607], [2.451, 0.654, 11.941], [7.22, 0.104, 7.553], [7.362, 1.64, 13.816], [5.75, 8.758, 8.37], [9.016, 5.047, 7.591], [2.831, 7.26, 6.536], [1.969, 1.919, 11.049], [2.014, 9.799, 11.125], [1.318, 0.357, 6.472], [1.547, 7.996, 7.262], [1.616, 3.175, 10.106], [3.104, 0.997, 15.83], [1.422, 4.579, 10.888], [7.268, 7.373, 6.177], [4.265, 6.544, 6.859], [6.387, 1.528, 12.458], [5.257, 3.793, 6.871], [1.049, 0.831, 8.009], [7.092, 8.295, 11.413], [5.643, 7.14, 6.217], [7.098, 10.354, 5.941], [4.885, 3.066, 10.98], [4.014, 8.364, 10.371], [0.276, 7.023, 7.545], [9.561, 9.786, 10.867], [7.827, 7.459, 12.574], [0.236, 2.958, 9.316], [8.124, 0.929, 5.28], [0.062, 7.117, 10.726], [7.111, 0.277, 14.594], [0.697, 2.128, 22.999], [0.697, 7.383, 22.997], [5.95, 3.281, 23.421], [6.633, 3.012, 14.408], [4.323, 5.81, 19.254], [9.451, 8.533, 23.422], [9.448, 9.968, 21.894], [9.466, 2.447, 17.037], [9.4, 4.761, 19.916], [2.442, 8.53, 23.424], [7.697, 7.384, 23.002], [7.696, 0.879, 21.413], [4.196, 0.879, 21.411], [2.447, 4.717, 21.901], [5.948, 8.532, 23.43], [9.448, 6.09, 23.371], [2.45, 5.003, 19.641], [5.904, 4.739, 19.759], [3.856, 3.305, 13.952], [6.723, 6.898, 14.176], [1.476, 0.184, 15.314], [7.732, 3.903, 19.202], [7.689, 3.62, 17.18], [7.7, 3.605, 21.606], [4.197, 6.13, 21.416], [0.7, 6.122, 21.418], [6.374, 2.127, 18.878], [0.699, 3.596, 21.608], [4.196, 7.381, 23.002], [5.944, 0.841, 23.368], [2.446, 9.966, 21.892], [7.284, 5.565, 15.472], [0.697, 8.846, 21.599], [2.45, 6.088, 23.372], [5.949, 4.721, 21.896], [6.071, 9.973, 19.818], [0.549, 5.712, 19.122], [8.833, 1.901, 13.257], [5.947, 9.969, 21.898], [9.451, 4.719, 21.9], [7.743, 0.463, 19.055], [5.237, 7.547, 19.124], [7.906, 5.918, 18.184], [0.626, 9.051, 19.283], [3.936, 1.015, 18.487], [2.445, 3.278, 23.429], [9.419, 10.046, 19.765], [4.198, 3.604, 21.611], [7.705, 8.824, 17.987], [5.675, 5.54, 13.235], [4.263, 9.573, 18.918], [1.82, 7.373, 18.761], [9.446, 0.838, 23.366], [4.198, 8.852, 21.613], [0.696, 0.872, 21.414], [0.98, 3.71, 13.35], [9.755, 7.458, 19.597], [7.696, 6.131, 21.418], [2.156, 4.041, 16.026], [5.357, 3.622, 12.886], [9.448, 3.28, 23.426], [5.945, 6.09, 23.37], [0.909, 9.656, 17.313], [7.698, 2.135, 22.995], [7.763, 7.432, 19.388], [7.696, 8.852, 21.611], [2.446, 0.836, 23.364], [4.196, 2.131, 22.997], [9.201, 5.447, 16.395], [10.3, 4.251, 17.687], [5.892, 0.14, 17.269], [4.445, 7.172, 16.365], [6.196, 4.224, 16.263], [5.761, 8.094, 15.442], [9.924, 8.025, 13.76], [10.552, 6.695, 17.235], [4.994, 2.804, 16.704], [2.714, 5.933, 12.87], [2.457, 9.711, 19.794], [10.376, 6.173, 14.741], [2.782, 6.683, 15.547], [10.196, 2.752, 14.063], [10.646, 1.567, 15.56], [3.572, 8.586, 17.175], [4.944, 5.538, 17.126], [1.605, 7.835, 16.701], [7.326, 9.636, 16.177], [8.388, 8.176, 15.069], [4.067, 0.559, 11.968], [1.774, 0.619, 13.376], [3.362, 2.766, 15.648], [1.712, 5.172, 14.461], [8.476, 0.635, 17.06]]}, "run_times": ["melt and quench of 2 cells with the learned potential PET-MAD, 64 runs (166 atoms): 2,485 to 5,979 s each on 4 vCPUs (AMD EPYC, Intel Xeon).", "r²SCAN relaxation, 128 runs (166 atoms): 150 to 1,558 s each on 16 vCPUs (AMD EPYC, Intel Xeon).", "HSE06 single point, 4 runs (166 atoms): 434 to 637 s each on 16 vCPUs (AMD EPYC)."]}